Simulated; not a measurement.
{"formula": "MnCu5", "space_group": "C2/m", "property": "plasma frequency and Fermi velocity", "method": {"name": "r²SCAN", "program": "The DFT code and BoltzTraP2 26.3.1", "known_error": "In our tests on 28 metals, its plasma frequencies missed the measured ones by 13% in the median and were mostly too high, most of all in the magnets Fe and FeSn, at 1.7 and 2.6 times the measured."}, "notes": ["BoltzTraP2 interpolated the bands from 2114 irreducible k-points. The sums over the Fermi surface are at 300 K, without spin–orbit coupling. The plasma frequency is Drude's, unscreened. All electrons are taken to have one mean free path λ, which isn't calculated. Correlations that make electrons heavier are left out.", "These are the figures of the magnetic order that is given, and can change much with that order.", "The remaining notes are on the crystal's structure and ground state.", "r²SCAN can give a metal moments that are too large, or that the real one lacks, and can choose the wrong order."], "values": {"plasma_frequency_eV": 6.76, "rms_fermi_velocity_1e5_m_per_s": 7.79, "resistivity_times_mean_free_path_1e-16_ohm_m2": 9.55, "lowest_plasma_frequency_eV": 6.28, "highest_plasma_frequency_eV": 7.04, "resistivity_times_mean_free_path_along_best_axis_1e-16_ohm_m2": 8.94, "resistivity_times_mean_free_path_along_worst_axis_1e-16_ohm_m2": 10.5, "spin_polarisation_of_current_percent": 53}, "structure": {"cell": {"a": 4.462, "b": 7.7, "c": 4.451, "beta": 109.97}, "sites": [["Mn", "2a", 0, 0, 0], ["Cu", "2d", 0, 0.5, 0.5], ["Cu", "4g", 0, 0.3337, 0], ["Cu", "4h", 0, 0.1706, 0.5]], "relaxed_in": "r²SCAN", "starting_structure": "a calculated one from the Alexandria database"}, "ground_state": {"method": "r²SCAN", "program": "dft", "energy_above_hull_meV_per_atom": 26, "magnetic_order": "ferromagnetic"}, "notes_on_the_results": {"notes": ["The plasma frequency is 7.04 eV along b, 6.93 at 7° from [10−1] and 6.28 at 7° from [101], with a root mean square of 6.76.", "The resistivity times λ is 8.94 × 10⁻¹⁶ Ω m² along b, 9.33 at 19° from c and 10.5 at 19° from the normal to the bc plane, with a harmonic mean of 9.55.", "The mean plasma frequency is 5.90 eV for the majority spin and 3.29 eV for the minority spin, which add in squares. In these sums the two spins have 0.13 and 0.21 states per eV and atom, with root-mean-square velocities of 10.9 and 4.85 × 10⁵ m/s. With one relaxation time, the current's spin polarisation is 53%, in favour of the majority spin."]}, "run_times": {"this_property": ["r²SCAN single point with band energies, 9 runs (6 atoms, 1,452 k-points, spin-polarised): from 20 s (bands at 286 k-points) to 29 s (bands at 528 k-points) on 16 vCPUs (AMD EPYC), summing to 3.7 min.", "BoltzTraP2, band interpolation and Boltzmann transport, 3 runs (6 atoms): from 21 s (9 bands, 831 irreducible k-points) to 43 s (9 bands, 2,114 irreducible k-points) on 4 vCPUs (AMD EPYC), summing to 87 s.", "Together these used 64 vCPU-minutes."]}}